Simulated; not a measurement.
{"formula": "ScInGeBr6", "space_group": "P312", "property": "refractive index and optical absorption", "method": {"name": "r²SCAN+rVV10 by independent particles, moved to HSE06's gap, without excitons, local fields, phonons or spin–orbit coupling", "program": "dft", "known_error": "In our tests on 54 crystals with direct gaps over 1.2 eV, it missed the refractive index measured below the gap by 3% on average, while Abbe numbers were about a quarter too high, and absorption near the edge was often only half the measured."}, "notes": ["The onsets share the error of HSE06's gap. In our tests on 31 oxides and halides of Zn, Cd, Ga, In, Ge, Sn or Sb, HSE06's gap was nearly always narrower than the measured one, by 0.55 eV on average.", "Coordinates of k are in the reciprocal axes of the conventional cell.", "The remaining notes are on the crystal's structure and ground state.", "The gap of a halide in r²SCAN+rVV10 is typically 25 to 35% too narrow, by our tests."], "values": {"refractive_index_at_long_wavelengths": 2.18, "electronic_permittivity": 4.75, "refractive_index_at_589_nm": 2.32, "refractive_index_at_589_nm_by_polarisation": {"across c": 2.34, "along c": 2.28}, "birefringence_at_long_wavelengths": 0.044, "birefringence_at_589_nm": 0.064, "abbe_number": 9.9, "onset_of_direct_absorption_at_1_per_μm_eV": 3.16, "onset_above_band_gap_eV": 0.16, "onset_of_direct_absorption_at_10_per_μm_eV": 3.27, "direct_absorption_at_589_nm_per_μm": 0, "efficiency_of_an_ideal_solar_cell_0.5_μm_thick_by_direct_absorption_percent": 2.9}, "structure": {"cell": {"a": 7.046, "c": 6.833}, "sites": [["Sc", "1a", 0, 0, 0], ["In", "1d", "1/3", "2/3", 0.5], ["Ge", "1e", "2/3", "1/3", 0], ["Br", "6l", 0.3196, 0.0301, 0.2277]], "relaxed_in": "r²SCAN+rVV10", "starting_structure": "a calculated one from the Alexandria database"}, "ground_state": {"method": "r²SCAN+rVV10", "program": "dft", "energy_above_hull_meV_per_atom": 121, "magnetic_order": "none"}, "notes_on_the_results": {"notes": ["Every transition is moved up by 0.77 eV, which makes the least direct gap 3.16 eV, as in HSE06. The band gap in HSE06 is 3.01 eV, and without phonons nothing is absorbed between the two.", "The transition across r²SCAN+rVV10's least direct gap, at a point near k = (0, 0, 0.11), is allowed: its Kane energy 2|p|²/m is 1.20 eV, as a mean over polarisations (1.8 across c and 0.00 along c). That is summed over the 2 transitions within about 0.03 eV of the lowest.", "Some polarisation reaches 1 per μm at 3.16 eV, and at 3.26 eV all of them do, a spread of 0.09 eV. By axis, it is first reached at 3.16 eV across c and 3.26 eV along c.", "Up to 10 eV, the mean ε₂, smoothed by 0.1 eV, has peaks of 4.6 at 3.9 eV, 6.0 at 4.9 eV, 5.5 at 5.5 eV and 7.6 at 6.2 eV.", "Sunlight (AM1.5G) offers 1.8 mA/cm² above the band gap of 3.01 eV, of which a film 500 nm thick on a mirror, with no reflection at its front, absorbs 1.2 by direct transitions. With only the radiative loss of a perfect absorber with that gap, a film's efficiency would be 2.9%."]}, "run_times": {"this_property": ["HSE06 single point with band energies (9 atoms, 4×4×4 k-mesh, bands at 5 k-points): 62 s on 16 vCPUs (Intel Xeon).", "r²SCAN+rVV10 single point with independent-particle optics (9 atoms, 4×4×4 k-mesh, 97 bands, k·p interpolation between the k-points): 30 s on 4 vCPUs (Intel Xeon).", "r²SCAN+rVV10 single point with independent-particle optics (9 atoms, 4×4×4 k-mesh, 1 k-point for the optics, 24 empty bands): 37 s on 4 vCPUs (Intel Xeon).", "Together these used 21 vCPU-minutes."]}}